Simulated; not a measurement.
{"material": "Pmn2₁ WTe₂(001) on Im-3m W(110)", "family": "joints between two conductors", "design": {"substrate": "W", "film": "WTe2", "fit": 1}, "method": "One abrupt interface between two stoichiometric slabs in vacuum, at 0 K, with the film strained to the substrate. Indices are on the axes of each space group's standard setting. Each crystal was relaxed beforehand in r²SCAN+rVV10 in VASP. The learned potential PET-MAD ranked its faces and endings, and with D3 chose the arrangement, and but for magnetic metals and some other magnets set the film's thinning and inner displacements and each slab's far face, which DFT holds as they are. r²SCAN+rVV10 in our DFT code (PAW, 480 eV, dipole correction) relaxed up to 6 Å on each side of the interface, and the same atoms of each slab alone, for up to three pairs of endings. The values are those of the pair with the highest work of separation less the cost of its two cuts, which is the potential's less what the bare slabs gain in DFT.", "check_against_measurements": {"summary": "The works were compared with published values for 30 pairs. The 6 pairs of solid elements, whose values rest on estimated surface energies, were 0.27 J/m² off (root mean square), but the 24 of a metal on a carbide, nitride or boride, mostly measured as liquid drops and then raised by 28% (the median by which the solid metals' calculated surface energies exceed their liquids' measured surface tensions), were 1.3 J/m² too high on average, and their differences hardly beat predicting none (1.15 against 1.26 J/m²). The work functions of 41 faces, nearly all of elements, were 0.31 eV off, and 0.11 eV too low on average. Works between other compounds, and the distance, are unchecked. About a fifth of the library was added after this comparison: most of its magnets, ordered alloys and semimetals, every crystal of over 24 atoms, and those with Pr, Nd or a noble gas.", "properties": {"work of separation": {"bar": "missed, with an error in a change of 1.18 J/m², against a bar of 0.45 and 1.44 for predicting no change", "least_change_taken_as_resolved": "1.45 J/m²"}, "contact potential": {"bar": "missed, with an error in a change of 0.41 eV, against a bar of 0.30 and 0.82 for predicting no change", "least_change_taken_as_resolved": "0.45 eV"}}}, "warnings": ["Nothing tests how far the two crystals would react in time, or whether this interface could be grown. Other faces, endings or oxygen contents can give very different values."], "caution": "Some of these results are doubtful; see the notes after them.", "substrate": {"formula": "W", "space_group": "Im-3m", "lattice_lengths_A": [3.159, 3.159, 3.159], "face": "(110)", "cells_in_the_ending": 1, "outer_planes_before_relaxing": "W, W at 2.2 Å", "bare_work_function_eV": 4.98}, "film": {"formula": "WTe2", "space_group": "Pmn2_1", "lattice_lengths_A": [3.497, 6.279, 14.387], "face": "(001)", "cells_in_the_ending": 1, "outer_planes_before_relaxing": "Te, Te at 0.6 Å, W₂ at 2.1 Å", "on_the_relaxed_bare_face": "each element's outermost atom lies at a depth of 0.0 Å for Te and 2.0 Å for W", "note": "The lattice lengths are the unstrained crystal's, and the bare levels the strained film's.", "bare_work_function_eV": 4.56}, "fit": "3 cells of WTe₂(001) on 9 of W(110), with [1-10] along [3-3-1], in 63.5 Å² and 90 atoms; the film is strained by +0.8% and −4.4% in the plane and +2.4% along its normal", "values": {"work_of_separation_J_per_m2": 1.46, "shortest_distance_across_A": 2.69, "contact_potential_eV": -0.42}, "standard_errors": {}, "definitions": {"work_of_separation_J_per_m2": "The energy to part the interface into two relaxed slabs, with the film still strained.", "shortest_distance_across_A": "The shortest distance between an atom of the substrate and one of the film.", "contact_potential_eV": "The film's work function less the substrate's, on the bare faces that join."}, "search": ["the learned potential PET-MAD, with D3's dispersion, relaxed 32 placings, and has a work of separation of 1.66 J/m² for this one", "WTe₂ ends, before relaxing and in one cell of its face, in Te, Te at 0.6 Å, W₂ at 2.1 Å"], "other_endings": [], "bonding": "shortest distance across 2.69 Å (Te–W, the film's atom first); contacts within 1.17 times their covalent radii and 0.7 Å of both atoms' shortest: Te–W 17.3 per nm² at 2.69–3.46 Å", "structure": {"cell_A": [[-6.383, 2.579, 0.0], [-5.471, -7.738, 0.0], [0.0, 0.0, 38.4]], "symbols": "W W W W W W W W W W W W W W W W W W W W W W W W W W W W W W W W W W W W W W W W W W W W W W W W W W W W W W Te Te W W Te Te Te Te W W Te Te Te Te W W Te Te Te Te W W Te Te Te Te W W Te Te Te Te W W Te Te", "substrate_atoms": 54, "positions_from_the_learned_potential_A": [[-8.21, -3.87, 6.77], [-9.12, -5.16, 8.92], [-8.21, -3.87, 11.15], [-9.12, -5.16, 13.39], [-8.19, -3.87, 15.64], [-9.13, -5.17, 17.8], [-5.47, -3.87, 6.77], [-6.38, -5.16, 8.92], [-5.47, -3.87, 11.15], [-6.38, -5.16, 13.39], [-5.48, -3.87, 15.62], [-6.32, -5.14, 17.87], [-6.38, -1.29, 6.77], [-7.29, -2.58, 8.92], [-6.38, -1.29, 11.15], [-7.29, -2.58, 13.39], [-6.38, -1.28, 15.62], [-7.27, -2.58, 17.8], [-2.73, -3.87, 6.77], [-10.03, -2.58, 8.92], [-9.12, -1.29, 11.15], [-10.03, -2.58, 13.38], [-2.74, -3.86, 15.6], [-3.68, -5.14, 17.73], [-3.65, -1.29, 6.77], [-4.56, -2.58, 8.92], [-3.65, -1.29, 11.15], [-4.56, -2.58, 13.38], [-3.66, -1.29, 15.62], [-4.56, -2.56, 17.81], [-4.56, 1.29, 6.77], [-5.47, 0.0, 8.92], [-4.56, 1.29, 11.15], [-5.47, 0.0, 13.39], [-4.57, 1.3, 15.64], [-5.55, -0.03, 17.85], [-0.91, -1.29, 6.77], [-8.21, 0.0, 8.92], [-7.3, 1.29, 11.15], [-1.82, -2.58, 13.38], [-7.28, 1.29, 15.62], [-1.83, -2.58, 17.77], [-7.29, -6.45, 6.77], [-2.73, 0.0, 8.92], [-7.3, -6.45, 11.15], [-2.74, 0.0, 13.39], [-7.29, -6.46, 15.63], [-2.72, 0.01, 17.75], [-4.56, -6.45, 6.77], [-11.85, -5.16, 8.92], [-10.94, -3.87, 11.15], [-5.47, -7.74, 13.39], [-4.57, -6.45, 15.62], [-6.39, 2.56, 17.89], [-6.82, 0.61, 31.63], [-3.61, -0.69, 31.04], [-1.21, -0.3, 29.63], [-5.26, 0.88, 29.42], [-2.56, -2.17, 28.02], [-11.51, -5.18, 27.42], [-2.12, -0.37, 24.37], [-5.31, 0.96, 23.78], [-7.71, 0.65, 22.31], [-3.69, -0.6, 22.19], [-6.33, 2.41, 20.69], [-3.01, -2.41, 20.24], [-6.52, -2.83, 31.63], [-3.3, -4.13, 31.04], [-7.29, -1.16, 29.63], [-4.96, -2.56, 29.42], [-8.64, -3.03, 28.02], [-5.73, -0.89, 27.42], [-8.07, -1.26, 24.21], [-4.92, -2.6, 23.69], [-7.32, -3.03, 22.26], [-3.33, -4.3, 22.14], [-6.06, -0.96, 20.71], [-8.88, -3.26, 20.07], [-6.21, -6.27, 31.63], [-9.38, -4.99, 31.04], [-6.98, -4.6, 29.63], [-4.65, -6.0, 29.42], [-8.33, -6.47, 28.02], [-5.43, -4.32, 27.42], [-7.84, -4.69, 24.31], [-4.66, -6.01, 23.79], [-7.05, -6.38, 22.35], [-9.43, -4.96, 22.14], [-5.73, -4.61, 20.65], [-3.14, 1.07, 20.19]], "relaxed_positions_A": [[-8.21, -3.87, 6.77], [-9.12, -5.16, 8.92], [-8.21, -3.87, 11.15], [-9.12, -5.16, 13.4], [-8.19, -3.87, 15.64], [-9.11, -5.17, 17.82], [-5.47, -3.87, 6.77], [-6.38, -5.16, 8.92], [-5.47, -3.87, 11.15], [-6.38, -5.16, 13.39], [-5.48, -3.87, 15.63], [-6.33, -5.11, 17.9], [-6.38, -1.29, 6.77], [-7.29, -2.58, 8.92], [-6.38, -1.29, 11.15], [-7.29, -2.58, 13.39], [-6.38, -1.29, 15.63], [-7.27, -2.56, 17.83], [-2.73, -3.87, 6.77], [-10.03, -2.58, 8.92], [-9.12, -1.29, 11.15], [-10.03, -2.58, 13.39], [-2.73, -3.87, 15.6], [-3.67, -5.16, 17.76], [-3.65, -1.29, 6.77], [-4.56, -2.58, 8.92], [-3.65, -1.29, 11.15], [-4.56, -2.58, 13.39], [-3.66, -1.29, 15.61], [-4.57, -2.56, 17.79], [-4.56, 1.29, 6.77], [-5.47, 0.0, 8.92], [-4.56, 1.29, 11.15], [-5.47, 0.0, 13.39], [-4.57, 1.3, 15.63], [-5.52, -0.03, 17.84], [-0.91, -1.29, 6.77], [-8.21, 0.0, 8.92], [-7.3, 1.29, 11.15], [-1.82, -2.57, 13.39], [-7.29, 1.3, 15.61], [-1.83, -2.57, 17.77], [-7.29, -6.45, 6.77], [-2.73, 0.0, 8.92], [-7.3, -6.45, 11.15], [-2.73, 0.01, 13.39], [-7.29, -6.45, 15.63], [-2.72, 0.02, 17.77], [-4.56, -6.45, 6.77], [-11.85, -5.16, 8.92], [-10.94, -3.87, 11.15], [-5.47, -7.74, 13.39], [-4.57, -6.45, 15.63], [-6.39, 2.55, 17.87], [-6.4, 0.6, 31.68], [-3.19, -0.69, 31.1], [-0.79, -0.31, 29.68], [-4.84, 0.87, 29.48], [-2.14, -2.18, 28.07], [-11.09, -5.19, 27.48], [-2.12, -0.47, 24.44], [-5.33, 0.86, 23.78], [-7.74, 0.49, 22.39], [-3.7, -0.76, 22.25], [-6.37, 2.36, 20.76], [-3.0, -2.42, 20.24], [-6.1, -2.84, 31.68], [-2.88, -4.13, 31.1], [-6.87, -1.17, 29.68], [-4.54, -2.56, 29.48], [-8.22, -3.04, 28.07], [-5.31, -0.89, 27.48], [-8.17, -1.3, 24.36], [-5.06, -2.62, 23.79], [-7.41, -2.92, 22.31], [-3.41, -4.19, 22.22], [-6.03, -0.99, 20.64], [-8.99, -3.23, 20.16], [-5.79, -6.28, 31.68], [-8.96, -4.99, 31.1], [-6.56, -4.61, 29.68], [-4.23, -6.0, 29.48], [-7.91, -6.48, 28.07], [-5.01, -4.33, 27.48], [-7.87, -4.71, 24.32], [-4.72, -6.08, 23.79], [-7.12, -6.49, 22.42], [-9.45, -5.01, 22.15], [-5.82, -4.61, 20.76], [-3.16, 0.98, 20.25]], "largest_force_eV_per_A": 0.057}, "notes_on_the_results": {"warnings": ["WTe₂ has few states at its Fermi level, which its faces, strain or doping can therefore move, and it's calculated without spin–orbit coupling."]}, "run_times": ["structure search with the learned potential PET-MAD and D3 (90 atoms): 92 s on 16 vCPUs (AMD EPYC).", "r²SCAN+rVV10 relaxation of a slab in our DFT code, 3 runs (36 to 90 atoms): 61 to 410 s each on 16 vCPUs (AMD EPYC, Intel Xeon).", "r²SCAN+rVV10 single point of a slab in our DFT code (90 atoms): 251 s on 60 vCPUs (Intel Xeon).", "r²SCAN+rVV10 single point of a slab in our DFT code, 2 runs (36 to 54 atoms): 103 to 277 s each on 16 vCPUs (AMD EPYC, Intel Xeon)."]}